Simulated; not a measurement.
{"formula": "Tl3Fe2Cl9", "space_group": "P-3m1", "property": "magnetocrystalline anisotropy and orbital moments", "method": {"name": "r²SCAN with spin–orbit coupling, in the projected form, by second variation", "program": "dft", "known_error": "On insulators with first-row d³ or high-spin d⁵ ions in our tests, it missed the measured anisotropy by up to 0.35 meV per magnetic atom. On eight of those in the DFT code, second variation missed by up to 0.13 meV, which was half of that crystal's measured value, and gave the wrong sign for one with a tiny anisotropy. r²SCAN has no unique form for spins that can tilt. On 60 random magnets with small cells, in the DFT code but with older PAW data and coarser k-meshes, the spin–orbit part in its multicollinear form, which we trust less, differed from the projected form's by a median of 21%, and had the other sign for 6. In the projected form, second variation came within 10% of self-consistent runs for 56 of the 58 of those that had both."}, "notes": ["With so heavy an element, second variation can be a third off a self-consistent result.", "The anisotropy is for 0 K, and includes the dipolar energy. We haven't tested the orbital moments against measurements.", "An element's sites are numbered as they come in the structure.", "The remaining notes are on the crystal's structure and ground state.", "In our tests on five chlorides and bromides, the gap in r²SCAN with a U was up to 1.5 eV too narrow.", "r²SCAN+U+rVV10 can choose the wrong magnetic order, or give one to a crystal that really has none."], "caution": "Some of these results are doubtful; see the notes after them.", "structure": {"cell": {"a": 6.851, "c": 8.466}, "sites": [["Tl", "1a", 0, 0, 0], ["Tl", "2d", "1/3", "2/3", 0.3464], ["Fe", "2d", "1/3", "2/3", 0.8159], ["Cl", "3e", 0.5, 0, 0], ["Cl", "6i", 0.1693, 0.8307, 0.6752]], "relaxed_in": "r²SCAN+U+rVV10 (U = 2.5 eV on Fe)", "starting_structure": "a calculated one from the Alexandria database"}, "values": {"anisotropy_constant_MJ_per_m3": 0.044, "anisotropy_energy_meV_per_magnetic_atom": 0.047, "easy_axis": "c", "direction_is_clear_of_the_known_error": false, "orbital_moments_μB": {"spins along c": {"Fe": 0.033, "Cl2": 0.004}, "spins along a": {"Fe": 0.031, "Cl2": 0.004}}}, "ground_state": {"method": "r²SCAN+U+rVV10", "program": "dft", "energy_above_hull_meV_per_atom": 0, "magnetic_order": "antiferromagnetic"}, "notes_on_the_results": {"notes": ["In the calculated order, spins are opposed in all of the Fe–Fe pairs at 5.04 Å and in all at 6.65 Å. The real crystal's pattern can be another.", "Spin–orbit coupling is added to the collinear state by second variation. In r²SCAN the spin moments within atomic spheres are Fe ±3.86, Cl2 ±0.15 μB. This calculation leaves out the U, so its moments and gap differ from the ground state's. Without spin–orbit coupling, and on a rough k-mesh, the gap is about 1.6 eV.", "The easy axis comes out as c. Spins at right angles to it, along a, cost 0.047 meV per magnetic atom more, so K = 0.044 MJ/m³. K is less than semilocal functionals usually miss by in an insulator, so which direction is easier isn't settled.", "In meV per magnetic atom, the energy along a less that along c is made of +0.068 from spin–orbit coupling in second variation and −0.021 from the dipolar fields between the atoms (without a sample's shape). Half the change in each element's spin–orbit energy is Tl −0.001, Fe +0.038, Cl +0.030. That splits what two elements cause together equally between them, and would add up to the first part if second order were exact.", "Orbital moments are means over a site's atoms, projected on orthogonalised (Löwdin) atomic orbitals, in second variation, and positive where parallel to the atom's spin.", "The dipolar part is summed over the spin density of the run without spin–orbit coupling. It leaves out each atom's field on itself, taking an atom to be all the points that lie nearest to it. With touching spheres as the atoms, it would be −0.020 meV per magnetic atom, in place of −0.021.", "In its projected form, r²SCAN sees the spin density only along the direction that is being tested, so a tilt of the spins away from that direction has no exchange field.", "The finest k-mesh has 288 points, with a smearing of 0.05 eV. The directions are compared by their free energies at that smearing. The PAW data and the cutoff, of 561 eV, are the defaults of the DFT code.", "The remaining notes are on the crystal's structure and ground state.", "The crystal's strongest bonds, judged by their lengths, formed layers before its relaxation, and now form a three-dimensional network."]}, "run_times": {"this_property": ["r²SCAN single point (14 atoms, 36 k-points, spin-polarised): 53 s on 4 vCPUs (Intel Xeon).", "NumPy and SciPy, dipolar sum over the spin density: 22 s on 4 vCPUs (Intel Xeon).", "r²SCAN single point with force-theorem magnetic anisotropy, continued from the converged state, 2 runs (14 atoms, 36 k-points, spin-polarised): 80 s and 3.5 min (288-point k-mesh for the non-self-consistent bands) on 4 vCPUs (Intel Xeon).", "Together these used 24 vCPU-minutes."]}}